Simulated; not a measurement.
{"step": "(CH3)2NNH2* → CH3N(CH2)NH2* + H*", "covered_by": "(EtCp)*, 3 in the cell, or 1.9 a nm²", "abbreviations": {"EtCp": "ethylcyclopentadienyl, C7H9"}, "face": "Ir(111)", "about": "Part of a network of reactions for the thermal atomic layer deposition of Ir on itself. The slab was cut from the crystal at rev-vdW-DF2's lattice (a = 3.859 Å), and is 11.1 Å thick, with its lowest 67% of atoms held. In rev-vdW-DF2's tests of this slab with Cl, CO and an adatom, a finer k-mesh than the energies' moved an energy of adsorption by up to 0.02 eV (1.0%), a wider cell (where the site was the same) by 0.05 eV (2.3%), and more held layers by 0.06 eV (2.9%), where the percentages are of those energies' mean size.", "method": "Plane-wave PAW DFT in our DFT code. rev-vdW-DF2 made the structures and vibrations, from starts that learned potentials proposed, and r²SCAN+rVV10, optB88-vdW and RPBE are single points on those structures. optB88-vdW is close kin to rev-vdW-DF2, so their agreement shows little. RPBE has no dispersion, so it binds large fragments too weakly, to the slab and to each other. A star marks what is adsorbed. Energies are electronic, with no zero-point energy unless they say so. PET-MAD ran with D3 dispersion. The slab is Ir150, with its lowest 100 atoms held, in a cell of 1.61 nm² by 30 Å, with a dipole correction. Its k-mesh is 2×2 shifted for structures and 3×3 shifted for energies, which are extrapolated from a Gaussian smearing of 0.2 eV. Each energy had a search for lower electronic states. rev-vdW-DF2's also tested for a magnet, and the other methods have spin only where it found one. In a bond or a structure the slab's atoms are marked (s) and the layer's (l), and z is from the slab's highest atom under the layer alone. Atoms count as bonded within 1.22 times the sum of their covalent radii plus 0.1 Å, and hollows of different stacking aren't told apart. Wavenumbers are with the slab held still, so by the reduced mass the stretch of a bond to one of its atoms is too low, by up to about half where that atom is much the lighter. The layer is held still too, so the stretch of a heavy atom's bond to one of its light atoms can be several times too low. The layer's copies are spectators, and whatever the equation names is added to them. Every structure has that same count, which stay whole on the slab but are arranged anew, and its energy is taken against the layer alone, as its own search arranged it, which needn't be the lowest way. What is added can squeeze the spectators into the rest of a small cell, which can cost more than on a wide face at this coverage. Only a metal atom that is added, bare or in a complex, may bond to spectators, and not if one of its ligands is their like. Any other bond to one counts as another species, and so as another step. Whether such a layer would form, or last at a process's temperature, isn't tested here. Each reactant and product is at its lowest found, in a cell of its own with the whole layer.", "the_layer_alone_in_rev-vdW-DF2": {"copies_by_their_bonds": {"C to 1 Ir (×5)": 3}}, "search": "The learned potential PET-MAD began 18 scans and 40 guesses with the bonds half made, tried tops in 112 further arrangements of the spectators, and refined the lowest. DFT tried 3 of its lowest paths, and a lower one may exist. Moves between sites, of the spectators too, are taken to be faster than the step.", "known_errors": ["Against 15 barriers of small molecules on Ru, Rh, Ir and NiAl, derived from measurements (three are those of functionals that match molecular beams, one of them RPBE), the mean absolute error was 0.41 eV (46% of the mean size) in rev-vdW-DF2, 0.50 (55%) in r²SCAN+rVV10, 0.35 (39%) in optB88-vdW and 0.16 (18%) in RPBE. On average rev-vdW-DF2 put the 7 from the gas 0.56 eV (77%) too low, the 5 splittings on the surface 0.29 eV (31%) too low and the 3 recombinations 0.28 eV (22%) too high. In rev-vdW-DF2, 29 differences between them of over 0.2 eV (0.87 on average) were 58% off, and 86% had the right sign. So rev-vdW-DF2 missed our pass mark (0.2 eV and 25%, with differences under 50% off and 85% right in sign). RPBE met it. Trends between faces are barely tested. No measured case had a halogen, a precursor or a large ligand, or was on Mo or a silicide.", "That check is of clean faces. Among spectators only two values were checked, water's binding among O on Ru and CO's barrier to burning among O on Rh (with 0.44 of a layer, against the measured 0.5), and the mean absolute error was 0.18 eV (20% of the mean size) in rev-vdW-DF2, 0.33 (37%) in r²SCAN+rVV10, 0.18 (21%) in optB88-vdW and 0.27 (30%) in RPBE. These are too few for a pass.", "A lower arrangement may exist. A fragment that is no step's reactant has seldom had such a start.", "Of 161 random states and tops on covered faces, a search twice as long from another seed found one lower by over 0.1 eV for 29 (18%), by 1.12 eV at most, and only a higher one for 25. It found one for 1 of the 2 that had none.", "In 14 random cases with no spin in the narrower cells, VASP's r²SCAN+rVV10 gave the saddles' heights over their two ends within 0.008 eV of this program's on average (1.0% of their mean size), and 0.04 eV at worst."], "outcome": "The top is a saddle that was converged on DFT's forces, with a negative curvature along its mode. DFT relaxations from its two sides gave the structures before and after it. Those could stop at 0.05 eV/Å, so either may be a shelf and no true minimum.", "top_above_the_reactants_eV": {"covered": {"rev-vdW-DF2": 0.71, "r²SCAN+rVV10": 0.69, "optB88-vdW": 0.82, "RPBE": 0.79, "range": "0.13 eV, 17% of their mean size (0.13 eV without RPBE)"}, "clean": {"rev-vdW-DF2": 0.74, "r²SCAN+rVV10": 0.77, "optB88-vdW": 0.8, "RPBE": 0.68}}, "top_above_the_free_molecule_eV": {"covered": {"rev-vdW-DF2": -0.51, "r²SCAN+rVV10": -0.76, "optB88-vdW": -0.5, "RPBE": 0.75, "range": "1.51 eV, 240% of their mean size (0.26 eV without RPBE)", "signs": "differ, but only by RPBE's"}, "clean": {"rev-vdW-DF2": -1.11, "r²SCAN+rVV10": -1.43, "optB88-vdW": -1.03, "RPBE": 0.22}}, "rise_of_the_top_from_the_clean_face_eV": {"rev-vdW-DF2": 0.59, "r²SCAN+rVV10": 0.67, "optB88-vdW": 0.53, "RPBE": 0.53, "range": "0.14 eV, 24% of their mean size (0.14 eV without RPBE)", "signs": "agree"}, "rates": {"about": "By transition-state theory, at kT/h over the highest in free energy of the top and the two sides, with no tunnelling, diffusion or count of equivalent paths. Where two fragments meet, a constant is per site, and is to be multiplied by both coverages. The adsorbate's atoms vibrate harmonically on a rigid slab, with imaginary modes and those under 50 cm⁻¹ raised to that, which understates the entropy of what is loosely bound. They leave out the layer's own vibrations and the entropy of its arrangements. The products apart have no energy here, so no rise to them is counted.", "°C": [200, 300, 400], "forward": {"rev-vdW-DF2_zero_point_change_to_the_top_eV": -0.14, "rev-vdW-DF2_prefactor_over_the_top_at_300_°C_per_s": "2.4e+12", "log10_rate_constant_per_s": {"rev-vdW-DF2": [6.2, 7.3, 8.1], "r²SCAN+rVV10": [6.5, 7.6, 8.3], "optB88-vdW": [5.0, 6.4, 7.3], "RPBE": [5.3, 6.6, 7.5], "range": [1.5, 1.2, 1.0], "range_without_RPBE": [1.5, 1.2, 1.0]}}, "from_the_gas": {"about": "Of an ideal gas that is trapped at every collision, and then either leaves or takes this step, on 15 sites a nm². It assumes a free way to where the path begins, which may be a ready hole in the layer, so the real chance may be orders of magnitude lower.", "collisions_per_site_and_s_at_10_Pa": [10000.0, 9500.0, 8700.0], "log10_chance_per_collision_if_the_way_in_is_free": {"rev-vdW-DF2": [0.0, -0.2, -0.6], "r²SCAN+rVV10": [0.0, 0.0, 0.0], "optB88-vdW": [0.0, -0.3, -0.7], "RPBE": [-12.3, -10.9, -9.9], "range": [12.3, 10.9, 9.9], "range_without_RPBE": [0.0, 0.3, 0.7]}}}, "in_rev-vdW-DF2": {"apart": {"(CH3)2NNH2*": "N to 1 Ir", "H*": "H to 1 Ir"}, "along_the_path": {"before": {"eV_against_the_top_on_the_structures_mesh": -0.69, "parting_C6–H7_Å": 1.12, "bonded": "N to 1 Ir"}, "top": {"eV_against_the_top_on_the_structures_mesh": 0.0, "parting_C6–H7_Å": 1.5, "bonded": "C to 1 Ir; H to 1 Ir; N to 1 Ir"}, "after": {"eV_against_the_top_on_the_structures_mesh": -0.65, "parting_C6–H7_Å": 2.37, "bonded": "C to 1 Ir; H to 2 Ir; N to 1 Ir"}}, "at_the_top": {"bonds_to_the_slab_Å": {"C6–Ir(s)": [2.39], "H7–Ir(s)": [1.65], "N10–Ir(s)": [2.18]}, "own_bonds_Å": {"C1–N5": 1.45, "N5–C6": 1.43, "N5–N10": 1.45}, "bader_charge_e": 0.22, "bader_charges_e": {"C1": 0.32, "N5": -0.69, "C6": 0.26, "N10": -0.64}, "work_function_eV": {"the_layer_alone": 3.85, "with_it": 3.51}, "wavenumbers_cm-1": "830i 88 96 116 163 215 288 333 378 417 456 571 618 758 786 960 1018 1072 1095 1125 1127 1241 1346 1375 1388 1410 1416 1541 1954 2693 2964 2965 3024 3028 3260 3361", "to_the_nearest_spectators_Å": ["H9–H(l) 2.22", "H12–H(l) 2.65", "H11–H(l) 3.03"], "structure_Å": "C1 0.00 0.00 3.04; H2 -0.07 -0.60 2.10; H3 -0.85 -0.26 3.69; H4 0.94 -0.26 3.56; N5 -0.04 1.43 2.79; C6 -1.27 1.94 2.27; H7 -1.91 0.96 1.33; H8 -2.08 1.66 2.96; H9 -1.24 3.03 2.16; N10 1.09 1.86 2.00; H11 1.21 2.87 2.16; H12 1.93 1.39 2.38; Ir(s) -1.57 1.72 -0.09; Ir(s) 1.18 1.71 -0.17; H(l) -1.65 5.18 2.48; H(l) 4.22 0.07 2.47; H(l) 3.23 5.13 2.37"}}, "notes": ["Some of the clean face's values are from a cell of another width."], "doubts": ["The barrier to getting through the layer from the gas has no estimate here, and may be what limits this step."], "run_times": ["a search for a fragment's layers with the learned potential PET-MAD (262 atoms): 4,219 s on 16 vCPUs (AMD EPYC).", "anneals by molecular dynamics, and relaxations with a learned potential, and not DFT (198 atoms): 129 s on one shared H100.", "relaxations with a learned potential, and not DFT (198 atoms): 2 s on one shared H100.", "rev-vdW-DF2 relaxation of a slab in our DFT code, 4 runs (198 atoms): 288 to 540 s each on 16 vCPUs (AMD EPYC).", "a run of our DFT code that needed more memory, 2 runs (198 atoms): 354 to 375 s each on 16 vCPUs (AMD EPYC).", "rev-vdW-DF2 single point on a slab in our DFT code, with a search for lower electronic states, 3 runs (198 to 210 atoms): 757 to 1,034 s each on 32 vCPUs (AMD EPYC, Intel Xeon).", "a search for a fragment's poses with the learned potential PET-MAD (162 atoms): 706 s on 16 vCPUs (Intel Xeon).", "a search for a step's saddles with the learned potential PET-MAD, 2 runs (162 to 210 atoms): 1,643 to 3,147 s each on 16 vCPUs (AMD EPYC, Intel Xeon).", "a search for a fragment's poses among spectators with the learned potential PET-MAD (210 atoms): 701 s on 16 vCPUs (AMD EPYC).", "rev-vdW-DF2 search for a saddle and its ends in our DFT code, with the learned potential PET-MAD choosing the steps (210 atoms): 6,660 s on 16 vCPUs (Intel Xeon).", "r²SCAN+rVV10 single point on a slab in our DFT code, with a search for lower electronic states (198 atoms): 1,107 s on 16 vCPUs (AMD EPYC).", "optB88-vdW single point on a slab in our DFT code, with a search for lower electronic states (198 atoms): 340 s on 16 vCPUs (AMD EPYC).", "RPBE single point on a slab in our DFT code, with a search for lower electronic states (198 atoms): 311 s on 16 vCPUs (AMD EPYC).", "rev-vdW-DF2 single point on a slab in our DFT code, with a search for lower electronic states (198 atoms): 130 s on 16 vCPUs (AMD EPYC).", "r²SCAN+rVV10 single point on a slab in our DFT code, with a search for lower electronic states (210 atoms): 378 s on 32 vCPUs (AMD EPYC).", "optB88-vdW single point on a slab in our DFT code, with a search for lower electronic states (210 atoms): 152 s on 32 vCPUs (Intel Xeon).", "RPBE single point on a slab in our DFT code, with a search for lower electronic states (210 atoms): 155 s on 32 vCPUs (Intel Xeon).", "rev-vdW-DF2 force constants of an adsorbate by finite differences in our DFT code, 2 runs (210 atoms): 2,017 to 5,767 s each on 16 vCPUs (AMD EPYC, Intel Xeon)."]}